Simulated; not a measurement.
{"formula": "Ta4Nb4Pd", "space_group": "I4/mmm", "property": "relaxed structure and formation energy", "method": {"name": "r²SCAN", "program": "dft", "known_error": "On alloys and other crystals with few anions or none in our tests, it missed measured formation enthalpies by 0.05 eV per atom and volumes by 1.5% on average. Its competing phases and elements may have used one too. Put on one zero, their energies agreed within 0.13 meV per atom in nine of ten, but about one magnetic run in fifty ended in another state."}, "notes": ["A learned potential took the relaxation's first steps, and DFT finished it. No distortion of lower symmetry was looked for, except any that an order of spins or orbitals brings, so the crystal may be unstable against one.", "The values with spin–orbit coupling rest on a further run, with no atom moved. All the others leave it out.", "The hull is built from a list of measured and predicted phases of these elements, in the same method. Most of those were relaxed by a learned potential and then loosely by DFT, which in a few left the potential's cell as it was.", "In our tests the cohesive energies of 22 transition metals missed by 0.4 eV per atom on average, and a compound carries its elements' errors in proportion.", "The states at the Fermi level are averaged over about 0.1 eV.", "Our list of phases has no other structure of this formula, so none was compared."], "values": {"formation_energy_eV_per_atom": -0.109, "energy_above_hull_meV_per_atom": 0, "cohesive_energy_eV_per_atom": 6.96, "band_gap_eV": 0.0, "states_at_fermi_level_per_eV_per_atom": 0.75, "unenhanced_sommerfeld_coefficient_mJ_per_K2_per_mol_of_atoms": 1.77, "density_g_per_cm3": 12.59, "volume_Å3_per_atom": 17.61, "magnetic_order": "none", "formation_energy_with_spin_orbit_eV_per_atom": -0.111, "band_gap_with_spin_orbit_eV": 0.0, "states_at_fermi_level_with_spin_orbit_per_eV_per_atom": 0.78, "dimensions_of_bonding": 3, "is_polar": false, "nearest_neighbours_Å": {"Ta–Nb": 2.83, "Ta–Pd": 2.84}, "neighbours": {"Ta": "6 Nb (4 at 2.83 and 2 at 3.24 Å), 2 Pd at 2.84 Å and 6 Ta (2 at 2.85, 2 at 3.23 and 2 at 3.36 Å)", "Nb": "6 Ta (4 at 2.83 and 2 at 3.24 Å), 7 Nb (4 at 2.86, 1 at 3.28 and 2 at 3.36 Å) and 1 Pd at 3.22 Å", "Pd": "8 Ta at 2.84 Å and 4 Nb at 3.22 Å"}, "shortest_distances_of_other_pairs_Å": {"Pd–Pd": 3.36}, "lowest_mixture_of_other_formulas": [{"formula": "Nb15Pd", "space_group": "Pm-3m", "share_of_atoms": 0.474, "formation_energy_eV_per_atom": -0.062, "structure_is_from": "our own calculations"}, {"formula": "Ta8Pd", "space_group": "I4/mmm", "share_of_atoms": 0.422, "formation_energy_eV_per_atom": -0.096, "structure_is_by_analogy": true}, {"formula": "Ta2Pd", "space_group": "P4/nmm", "share_of_atoms": 0.104, "formation_energy_eV_per_atom": -0.267, "structure_is_from": "OQMD"}], "energy_above_that_mixture_meV_per_atom": -12}, "structure": {"cell": {"a": 9.717, "c": 3.358}, "sites": [["Ta", "8h", 0.3336, 0.3336, 0], ["Nb", "8i", 0.3311, 0, 0], ["Pd", "2a", 0, 0, 0]], "relaxed_in": "r²SCAN", "before_relaxation": {"source": "a guess, made by putting other elements into another crystal's structure, and relaxing or resizing it with learned potentials", "space_group": "I4/mmm", "cell": {"a": 9.749, "c": 3.338}, "sites": [["Ta", "8h", 0.3349, 0.3349, 0], ["Nb", "8i", 0.3306, 0, 0], ["Pd", "2a", 0, 0, 0]]}}, "notes_on_the_results": {"notes": ["The formation energy is relative to bcc Ta, bcc Nb and fcc Pd (ferromagnetic in r²SCAN, unlike the real metal; the moments lower it by about 10 meV per atom).", "The relaxed crystal is itself among the listed phases, one built by analogy with a form of Ta₄Nb₄Rh.", "No lower state came from starting with parallel or opposed spins."]}, "run_times": {"relaxation_and_ground_state": ["The learned potential PET-MAD, first guess at the structure, which DFT may not use (9 atoms): 13 s on 4 vCPUs (AMD EPYC).", "r²SCAN single point, 17 runs: from 10 s (9 atoms, 192 k-points, light settings) to 34 s (9 atoms, 192 k-points, spin-polarised, light settings) on 4 vCPUs (AMD EPYC), summing to 5.7 min.", "r²SCAN single point (18 atoms, 96 k-points, spin-polarised, light settings): 36 s on 16 vCPUs (AMD EPYC).", "r²SCAN relaxation, 2 runs (9 atoms): 11 s (375 k-points, 5 steps) and 17 s (648 k-points, 4 steps) on 16 vCPUs (AMD EPYC).", "r²SCAN single point with band energies (9 atoms, 375 k-points, bands at 134 k-points): 10 s on 16 vCPUs (AMD EPYC).", "r²SCAN single point with density of states (9 atoms, 135 k-points, 1,080-point k-mesh for the density of states): 18 s on 4 vCPUs (AMD EPYC).", "r²SCAN+SOC single point with density of states (9 atoms, 135 k-points, 1,080-point k-mesh for the density of states): 28 s on 16 vCPUs (AMD EPYC).", "Together these used 52 vCPU-minutes."]}}